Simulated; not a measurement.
{"film": "amorphous In–Ga–Zn oxide (In:Ga:Zn = 4:2:3)", "atoms_in_a_cell": {"In": 32, "Ga": 16, "Zn": 24, "O": 96}, "method": "Plane-wave PAW calculations in our DFT code, on periodic amorphous cells of about 72 metal atoms, which a learned potential quenched and r²SCAN relaxed. The other methods are single points there, and the nuclei are at rest. DD-PBE0 has 1/ε∞ of exact exchange, and HISS is a double range-separated hybrid. DD-RSH-CAM has Thomas and Fermi's range here, counting the d shells, which isn't fitted to ε(q) as the published method's is. In the gaps that share is 0.267 and that range 1.28 Å⁻¹, while for ε∞ DD-PBE0's share is 1.11 over r²SCAN's ε∞ of the cell. The structures are from the one k-point (¼, ¼, ¼), and the levels and masses from a 2×2×2 mesh that includes Γ. Permittivities are by perturbation theory, with the field on a shifted 2×2×2 mesh. The middle of the smooth cutoff is at 540 eV, or 510 in the hybrids and 570 in TASK, and the ageing's trials were at 330.", "film's_making": "The film is modelled by 6 cubic, periodic and stoichiometric cells of 168 atoms, with no surface and no hydrogen of their own. A learned potential cooled each from a melt, at 10 K/ps from 1,900 to 700 K, at no pressure. 2 more of this film's cells were dropped for beginning to crystallise. r²SCAN relaxed the cells to zero pressure, though a cube keeps a shear stress of about 1 GPa, and aged them: it put a vacancy (neutral, and +2) or a proton at each O, or a hydride beside each metal atom, relaxed, undid that and relaxed again, and kept any form that was over 0.04 eV lower with no O–O or metal–metal bond. A wider search can still find lower ones. A sputtered or ALD film isn't made so, and its structure may differ.", "definitions": "The gap is from the highest filled level to the lowest empty one. The former is a localised tail state, so it isn't a Tauc gap. An edge's zero is the electrostatic potential within 0.5 Å of the O nuclei, less the free atom's, as a mean. It depends on the PAW datasets, so only changes between films in one method mean anything. Those aren't band offsets, since the zero moves with O's neighbours, as a core level does. The mass is the mean of three at the conduction band's minimum, with no carriers. The ions' part is harmonic and at fixed strain, and one soft mode can raise it greatly, so a film's is its cells' median. A metal atom is bonded to each O within 2.65 Å for In, 2.4 for Ga and 2.5 for Zn. The number of atoms that a state is spread over is the inverse of the sum of their shares' squares. Bragg strength is the mean of the three largest |⟨exp(ik·r)⟩|², and crystal-like atoms are counted by Steinhardt's q₆, each for the more ordered of the cations and the anions. A cell that passed 0.35 or 25% was dropped.", "known_errors": "In one cell of InGaZnO₄, Γ alone gave gaps within 0.05 eV (1.1%) of this mesh's in r²SCAN, TASK, HSE06, PBE0, DD-RSH-CAM and G₀W₀, and finer meshes raised r²SCAN's ε∞ by 0.4%. G₀W₀'s gap there, at Γ, was 21% wider from HSE06 than from r²SCAN. Before any ageing, eight cells of InGaZnO₄ that were three times as large had mean gaps at Γ 11 ± 4% narrower in r²SCAN and 7 ± 2% in HSE06 than eight of this size (with standard errors). So the gap isn't converged in size, probably since a larger cell holds a deeper tail state. In r²SCAN those cells were 1.3 ± 0.8% denser, and their mean bonds 0.1 to 0.2% longer. For ten cells drawn at random across the films, r²SCAN in VASP (at 600 eV, with its own PAW datasets) gave gaps at Γ 1.2 to 2.7% narrower than our DFT code's, and pressures of 0.8 to 1.1 GPa, which our DFT code's stiffnesses turn into 0.8 to 1.2% more volume. With harder datasets, at 750 eV and Γ alone, one of them had −0.6 GPa.", "lab_check": "Against measured films, r²SCAN's densities of InGaZnO₄, In₂O₃ and Ga₂O₃ were 2.3% off and the peaks of six bond lengths 0.9% (root mean squares), within our bars of 5 and 2%. Ten measured gaps, of eight compositions from In:Ga:Zn 1:0:1 to Ga₂O₃, were compared with the nearest of ours. On average HSE06's were 21% too narrow, which misses our bar of 15%, r²SCAN's 56%, TASK's 25% and those of G₀W₀ on r²SCAN 6%, while HISS's were 8% too wide, DD-PBE0's 9% and DD-RSH-CAM's 34%. A measured gap is an extrapolated onset, which leaves out the tail states that set these. HSE06's changes with composition were off by 18% of the measured changes (0.14 eV), within our bar of 50%. With no bar set, for InGaZnO₄ and Ga₂O₃ the root of DD-PBE0's ε∞ was 3 to 5% under the refractive index at 620 to 980 nm, and that ε∞ with the ions' part was 1 and 10% over the static permittivity. The masses and edges weren't checked.", "cell": 1, "structure_in_r²SCAN": {"cube's_side_Å": 12.8314, "positions_Å": ["In 11.958 6.423 12.315", "In 11.512 12.188 12.378", "In 0.631 10.069 4.654", "In 3.370 12.375 4.238", "In 0.796 7.367 2.700", "In 5.729 11.241 2.265", "In 1.744 4.391 1.108", "In 9.592 2.535 8.785", "In 10.294 1.581 1.586", "In 2.868 4.041 7.490", "In 12.491 3.991 7.585", "In 11.297 7.010 5.883", "In 5.231 11.801 11.628", "In 11.838 3.275 11.455", "In 10.205 9.519 10.866", "In 6.755 1.764 0.313", "In 6.932 9.164 9.773", "In 5.262 11.647 8.252", "In 9.383 11.617 2.386", "In 1.803 7.207 5.991", "In 3.739 1.058 1.222", "In 7.188 7.461 6.149", "In 6.313 4.776 8.775", "In 6.787 10.895 5.342", "In 1.652 10.927 1.646", "In 0.039 6.507 9.309", "In 8.935 6.639 10.436", "In 10.573 2.718 4.910", "In 4.390 8.562 4.230", "In 1.770 12.321 11.161", "In 11.344 5.043 2.300", "In 2.640 6.800 11.656", "Ga 8.281 0.648 5.076", "Ga 1.218 1.593 5.730", "Ga 12.553 9.331 7.649", "Ga 9.040 5.903 4.118", "Ga 3.344 9.989 6.644", "Ga 6.766 1.499 9.941", "Ga 0.763 4.351 4.621", "Ga 8.298 3.352 2.727", "Ga 0.307 1.294 9.198", "Ga 12.320 12.643 3.865", "Ga 8.383 12.245 8.057", "Ga 11.490 11.710 9.223", "Ga 8.644 3.564 11.832", "Ga 5.873 6.419 11.916", "Ga 3.740 1.291 8.968", "Ga 4.358 7.323 8.290", "Zn 8.111 8.930 2.928", "Zn 5.239 4.133 1.464", "Zn 0.685 9.355 11.920", "Zn 4.069 8.966 0.592", "Zn 3.493 6.402 2.387", "Zn 11.372 9.109 1.651", "Zn 5.912 1.388 3.491", "Zn 0.593 1.408 0.587", "Zn 8.543 12.000 11.669", "Zn 8.377 6.143 0.798", "Zn 7.744 3.593 6.049", "Zn 9.415 9.467 7.621", "Zn 11.224 12.661 6.452", "Zn 3.538 3.224 4.043", "Zn 1.871 3.789 10.330", "Zn 3.203 9.620 9.825", "Zn 7.302 9.446 0.184", "Zn 6.392 7.042 2.279", "Zn 4.414 3.686 11.340", "Zn 5.072 5.277 5.911", "Zn 10.000 10.132 4.974", "Zn 5.619 1.958 6.689", "Zn 9.403 5.405 7.558", "Zn 1.649 12.028 7.590", "O 2.989 10.157 4.792", "O 3.176 10.908 8.223", "O 3.539 11.732 2.182", "O 11.661 1.579 12.825", "O 6.512 3.034 2.442", "O 6.874 5.175 6.729", "O 2.166 0.057 5.874", "O 7.841 7.919 1.208", "O 2.610 7.333 3.947", "O 1.986 6.504 1.044", "O 7.135 7.494 11.143", "O 12.566 12.677 7.931", "O 6.165 7.787 8.210", "O 4.677 7.895 2.224", "O 3.268 7.684 9.722", "O 3.392 8.152 6.880", "O 1.696 5.167 6.019", "O 9.928 2.787 10.819", "O 10.839 6.245 3.990", "O 7.683 7.112 3.820", "O 0.737 2.343 10.772", "O 11.861 5.199 10.589", "O 10.240 11.631 10.675", "O 3.606 4.490 2.480", "O 2.022 2.336 1.165", "O 5.818 0.414 1.527", "O 2.642 4.681 11.864", "O 8.832 1.543 3.261", "O 6.413 2.692 8.446", "O 8.244 9.396 6.007", "O 1.144 11.935 3.485", "O 0.163 7.888 4.868", "O 4.288 3.502 5.895", "O 1.678 2.800 4.430", "O 8.410 5.095 9.190", "O 11.256 12.687 2.422", "O 9.122 5.066 2.213", "O 11.697 9.975 12.643", "O 9.593 12.543 0.456", "O 11.141 3.034 2.876", "O 1.275 4.850 8.791", "O 7.376 12.569 6.564", "O 7.697 10.641 1.766", "O 2.092 0.472 9.255", "O 5.433 5.161 10.646", "O 5.070 10.304 10.141", "O 8.161 10.082 11.449", "O 10.516 7.580 11.373", "O 9.075 5.293 12.090", "O 5.164 0.445 9.874", "O 11.844 9.876 9.254", "O 0.738 12.295 0.276", "O 7.053 2.845 11.238", "O 12.332 1.165 5.118", "O 4.435 0.654 7.384", "O 2.187 9.348 0.436", "O 0.593 5.176 3.003", "O 1.671 10.368 10.639", "O 9.159 6.592 6.052", "O 5.189 10.361 6.576", "O 11.024 9.014 6.561", "O 8.398 0.877 9.194", "O 7.232 11.026 8.774", "O 3.558 3.061 9.435", "O 8.648 2.707 0.719", "O 11.658 11.278 4.999", "O 5.450 10.309 0.308", "O 5.569 12.301 4.183", "O 12.397 4.486 0.413", "O 9.497 3.530 7.024", "O 8.783 4.053 4.459", "O 0.336 9.455 2.610", "O 6.901 1.996 5.223", "O 11.808 7.141 1.448", "O 10.068 11.531 7.824", "O 5.345 7.018 5.239", "O 0.676 7.429 11.210", "O 0.561 7.702 7.741", "O 9.811 1.102 5.997", "O 3.924 1.474 3.342", "O 6.163 9.622 3.741", "O 11.697 2.437 8.718", "O 8.994 8.543 9.238", "O 1.037 10.230 6.716", "O 10.022 9.624 2.998", "O 1.286 2.492 7.367", "O 4.803 2.699 0.125", "O 12.558 12.713 10.495", "O 11.397 5.847 7.729", "O 3.495 12.805 12.218", "O 8.641 11.746 4.362", "O 4.363 5.512 7.868", "O 6.299 5.629 0.761", "O 4.433 7.441 12.310", "O 6.961 0.213 11.646", "O 12.033 4.065 5.557"], "greatest_shear_stress_from_being_held_cubic_GPa": 1.3}, "network_in_r²SCAN": {"percent_of_atoms_by_their_number_of_bonds": {"In": {"4": 3, "5": 44, "6": 53}, "Ga": {"4": 56, "5": 38, "6": 6}, "Zn": {"3": 4, "4": 75, "5": 21}, "O": {"3": 38, "4": 62}}, "bonds'_quartiles_Å": {"In–O": [2.117, 2.17, 2.22], "Ga–O": [1.84, 1.871, 1.936], "Zn–O": [1.936, 2.002, 2.053]}, "percent_of_linked_polyhedra_that_share": {"a corner": 79, "an edge": 21, "a face": 0}, "radius_of_a_cell's_widest_void_to_the_nuclei_Å": 2.4, "Bragg_strength": 0.2, "percent_of_crystal-like_atoms": 7, "mean_Bader_charges_e": {"In": 1.94, "Ga": 1.94, "Zn": 1.3, "O": -1.29}}, "edge_states_in_HSE06": {"highest_filled": {"atoms_that_it_is_spread_over": 5, "percent_on": {"In": 2, "Ga": 0, "Zn": 8, "O": 90}}, "lowest_empty": {"atoms_that_it_is_spread_over": 151, "percent_on": {"In": 28, "Ga": 7, "Zn": 14, "O": 50}}}, "warnings_on_these_values": ["permittivities: soft_polar_mode"], "values": {"gap, in eV": {"r²SCAN": 1.17, "TASK": 2.09, "HSE06": 2.24, "HISS": 3.19, "DD-PBE0": 3.1, "DD-RSH-CAM": 3.88, "G₀W₀ on r²SCAN": 2.52}, "valence edge against a reference at the O atoms, in eV": {"r²SCAN": -10.15, "TASK": -10.66, "HSE06": -10.95, "HISS": -12.0, "DD-PBE0": -11.49, "DD-RSH-CAM": -12.3}, "conduction edge against a reference at the O atoms, in eV": {"r²SCAN": -8.98, "TASK": -8.57, "HSE06": -8.71, "HISS": -8.81, "DD-PBE0": -8.39, "DD-RSH-CAM": -8.42}, "electron's effective mass, in m₀": {"r²SCAN": 0.212, "TASK": 0.266, "HSE06": 0.24}, "optical permittivity ε∞": {"r²SCAN": 4.27, "DD-PBE0": 3.84}, "ions' part of the static permittivity": {"r²SCAN": 10.4}, "density, in g/cm³": {"r²SCAN": 6.21}, "mean In–O bond, in Å": {"r²SCAN": 2.181}, "mean Ga–O bond, in Å": {"r²SCAN": 1.907}, "mean Zn–O bond, in Å": {"r²SCAN": 2.006}, "mean number of bonds of In": {"r²SCAN": 5.5}, "mean number of bonds of Ga": {"r²SCAN": 4.5}, "mean number of bonds of Zn": {"r²SCAN": 4.17}, "mean number of bonds of O": {"r²SCAN": 3.62}}, "ageing_in_r²SCAN": {"trials": 360, "of_which_lowered_the_cell": 0, "lower_forms_taken": 0, "each_cell's_fall_in_energy_eV": [0.0], "like_trials_afterwards_at_random_sites": 24, "falls_of_over_0.04_eV_in_those": []}, "note_on_the_runs": "A run of the ageing, or of its test, holds dozens to hundreds of relaxations, of which only the longest gives the steps and atoms below. A figure in a warning there is one run's.", "run_times": ["anneals by molecular dynamics, and relaxations with a learned potential, and not DFT, 7 runs (168 atoms): 143 to 1,125 s each on one shared H100.", "r²SCAN relaxation of the atoms and the volume, in our DFT code (168 atoms): 10 s on one H200.", "r²SCAN relaxations that age the cell, in our DFT code, 2 runs (167 to 169 atoms): 30 to 1,216 s each on one H200.", "permittivities by perturbation theory, in r²SCAN and then DD-PBE0, in our DFT code (168 atoms): 166 s on one H200.", "single points in r²SCAN, TASK, HSE06, HISS, DD-PBE0, DD-RSH-CAM, with the search for lower states, in our DFT code (168 atoms): 182 s on one H200.", "G₀W₀ on r²SCAN, in our DFT code (168 atoms): 49 s on one H200.", "effective masses by perturbation theory, in r²SCAN, TASK and HSE06, in our DFT code (168 atoms): 27 s on one H200.", "r²SCAN relaxations that test the cell's ageing, in our DFT code (167 atoms): 82 s on one H200."]}